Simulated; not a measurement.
{"formula": "SrSc2O4", "space_group": "Fd-3m", "property": "refractive index and optical absorption", "method": {"name": "r²SCAN by independent particles, moved to HSE06's gap, without excitons, local fields, phonons or spin–orbit coupling", "program": "dft", "known_error": "In our tests on 54 crystals with direct gaps over 1.2 eV, it missed the refractive index measured below the gap by 3% on average, while Abbe numbers were about a quarter too high, and absorption near the edge was often only half the measured."}, "notes": ["The remaining notes are on the crystal's structure and ground state.", "The gap in r²SCAN is typically 20 to 30% too narrow, by our tests."], "caution": "The crystal's structure or ground state is in some doubt; see the notes after the results.", "structure": {"origin_choice": 2, "cell": {"a": 9.255}, "sites": [["Sr", "8a", 0.125, 0.125, 0.125], ["Sc", "16d", 0.5, 0.5, 0.5], ["O", "32e", 0.2701, 0.2701, 0.2701]], "relaxed_in": "r²SCAN", "starting_structure": "a calculated one from the Materials Project"}, "values": {"refractive_index_at_long_wavelengths": 1.89, "electronic_permittivity": 3.58, "refractive_index_at_589_nm": 1.93, "abbe_number": 39, "onset_of_direct_absorption_at_1_per_μm_eV": 5.8, "onset_above_band_gap_eV": 0.49, "onset_of_direct_absorption_at_10_per_μm_eV": 6.02, "direct_absorption_at_589_nm_per_μm": 0, "efficiency_of_an_ideal_solar_cell_0.5_μm_thick_by_direct_absorption_percent": 0.0}, "ground_state": {"method": "r²SCAN", "program": "dft", "energy_above_hull_meV_per_atom": 63, "magnetic_order": "none"}, "notes_on_the_results": {"notes": ["Every transition is moved up by 1.26 eV, which makes the least direct gap 5.73 eV, as in HSE06. The band gap in HSE06 is 5.31 eV, and without phonons nothing is absorbed between the two.", "The transition across r²SCAN's least direct gap, at Γ, is weak: its Kane energy 2|p|²/m is 0.03 eV, as a mean over polarisations. Several states lie at each end, and the Kane energy is summed over those at one end. The first transition at that point whose mean Kane energy is 1 eV or more lies 0.32 eV higher.", "Up to 13 eV, the mean ε₂, smoothed, has peaks of 2.6 at 6.7 eV, 5.6 at 7.8 eV and 7.4 at 9.5 eV.", "The onsets share the error of HSE06's gap. In our tests on crystals other than halides to which it gave 4 to 6 eV, HSE06 missed 14 measured band gaps by 0.4 eV on average, nearly always too narrow, and 28 edges of absorption by as much, either way.", "The remaining notes are on the crystal's structure and ground state.", "The crystal lies 63 meV per atom above another structure of this formula, one from the Materials Project in space group Pnma."]}, "run_times": {"this_property": ["HSE06 single point with band energies (14 atoms, 3×3×3 k-mesh, bands at 3 k-points): 13 s on 16 vCPUs (AMD EPYC).", "r²SCAN single point with independent-particle optics, 2 runs (14 atoms, 5×5×5 k-mesh): 9 s (1 k-point for the optics, 55 empty bands) and 57 s (73 empty bands) on 4 vCPUs (AMD EPYC).", "Together these used 7.9 vCPU-minutes."]}}